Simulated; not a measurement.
{"formula": "Rb2LiCrCl6", "space_group": "P-3m1", "property": "band gap", "method": {"name": "HSE06, without phonons or spin–orbit coupling", "program": "dft", "known_error": "In our tests on 44 magnetic insulators of 3d metals, HSE06 missed the measured gap, mostly an edge of absorption, by 0.7 eV on average, and was usually too wide."}, "notes": ["Whether the gap is direct is judged in the zone of the magnetic cell, which is twice as large as the crystal's primitive cell and folds its bands.", "Excitations within a partly filled d shell can absorb light far below this gap.", "The remaining notes are on the crystal's structure and ground state.", "r²SCAN+U+rVV10 can choose the wrong magnetic order, or give one to a crystal that really has none."], "values": {"band_gap_eV": 4.12, "gap_type": "indirect", "least_direct_gap_eV": 4.2, "sizes_of_the_largest_moments_within_atomic_spheres_μB": {"Cr": 2.76}}, "structure": {"cell": {"a": 6.897, "c": 5.929}, "sites": [["Rb", "2d", "1/3", "2/3", 0.2567], ["Li", "1a", 0, 0, 0], ["Cr", "1b", 0, 0, 0.5], ["Cl", "6i", 0.1602, 0.8398, 0.7326]], "relaxed_in": "r²SCAN+U+rVV10 (U = 1 eV on Cr)", "starting_structure": "a calculated one, made by putting other elements into a structure from the Materials Project or the Crystallography Open Database and relaxing it with the learned potential PET-OMat"}, "ground_state": {"method": "r²SCAN+U+rVV10", "program": "dft", "energy_above_hull_meV_per_atom": 0, "band_gap_eV": 3.04, "magnetic_order": "antiferromagnetic"}, "run_times": {"this_property": ["HSE06 single point with band energies (20 atoms, 16 k-points, bands at 5 k-points, spin-polarised): 3.0 min on 16 vCPUs (Intel Xeon)."]}}